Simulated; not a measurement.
{"formula": "Y2MgCoO6", "space_group": "P2_1/c", "property": "dielectric response", "method": {"name": "r²SCAN+U (U = 2.3 eV on Co) finite displacements for the vibrations and the Born charges, by forces and Berry phases, and HSE06 perturbation theory for the electronic permittivity, at 0 K, in its magnetic order", "program": "dft", "known_error": "In our tests of this method on magnetic insulators in which HSE06 gave a value, most of them with a U, the electronic permittivity was typically 5% from the measured one (12 crystals, whose mean errors reached 10%), and the static one typically 7% (15, many measured at room temperature, whose mean errors reached 21%)."}, "notes": ["Perturbation theory here doesn't take r²SCAN with spin, so the electronic permittivity is HSE06's, on the same structure.", "The indices and the reflectance, at normal incidence, hold well below the gap and above the vibrations, and the polarisability is by Clausius and Mossotti's relation. A single permittivity is a mean over directions, and the single index and the reflectance follow from the mean electronic permittivity. The principal indices are listed lowest first, and the birefringence is their spread.", "Tensors have x along a and y in the plane of a and b, and a Born tensor is that of the atom at its site's listed position, with a row for each direction of the field. An element's sites are numbered in the structure's order.", "The listed frequencies are harmonic, at Γ and transverse, with each degenerate set given once. Stability away from Γ wasn't calculated.", "The remaining notes are on the crystal's structure and ground state.", "In our tests on oxides, the gap in r²SCAN with a U missed measured ones by 0.5 eV on average, and was about as often too wide as too narrow.", "r²SCAN+U can choose the wrong magnetic order, or give one to a crystal that really has none."], "structure": {"cell": {"a": 5.219, "b": 5.494, "c": 9.104, "beta": 124.88}, "sites": [["Y", "4e", 0.2659, 0.0667, 0.7488], ["Mg", "2a", 0, 0, 0], ["Co", "2d", 0.5, 0, 0.5], ["O", "4e", 0.1617, 0.0318, 0.2608], ["O", "4e", 0.2563, 0.6892, 0.0491], ["O", "4e", 0.3693, 0.2108, 0.054]], "relaxed_in": "r²SCAN+U (U = 2.3 eV on Co)", "starting_structure": "a calculated one from the Alexandria database"}, "values": {"static_permittivity": 16.0, "electronic_permittivity": 4.92, "ionic_permittivity": 11.1, "refractive_index": 2.22, "principal_refractive_indices": [2.194, 2.222, 2.236], "birefringence": 0.042, "reflectance_below_the_gap": 0.143, "electronic_polarisability_Å3_per_formula_unit": 14.5, "static_permittivity_tensor": [[16.9, 0, 0.3], [0, 14.9, 0], [0.3, 0, 16.1]], "electronic_permittivity_tensor": [[4.89, 0, -0.06], [0, 5.0, 0], [-0.06, 0, 4.86]], "born_charges_e": [{"site": "Y", "mean": 3.87, "tensor": [[4.0, -0.23, -0.29], [-0.33, 3.93, 0.17], [0.13, 0.51, 3.69]]}, {"site": "Mg", "mean": 2.55, "tensor": [[2.45, -0.38, 0.54], [0.38, 2.67, 0.05], [-0.48, 0.21, 2.52]]}, {"site": "Co", "mean": 2.98, "tensor": [[2.79, -0.07, 0.08], [-0.17, 3.14, -0.28], [-0.05, -0.08, 3.02]]}, {"site": "O1", "mean": -2.22, "tensor": [[-2.16, -0.24, -0.43], [-0.37, -1.87, 0.27], [-0.41, 0.19, -2.63]]}, {"site": "O2", "mean": -2.21, "tensor": [[-2.52, 0.31, 0.06], [0.32, -2.16, -0.13], [0.21, -0.02, -1.94]]}, {"site": "O3", "mean": -2.21, "tensor": [[-1.94, -0.32, 0.34], [-0.37, -2.8, 0.44], [0.33, 0.35, -1.89]]}], "infrared_active_frequencies_cm-1": [116, 156, 172, 195, 205, 213, 219, 243, 270, 307, 320, 338, 346, 350, 375, 379, 384, 395, 397, 433, 448, 454, 478, 490, 496, 523, 528, 554, 568, 596, 597, 605, 634], "permittivity_that_each_adds": [0.0, 0.11, 0.09, 2.18, 0.0, 2.03, 0.77, 1.12, 0.15, 0.02, 0.39, 0.29, 0.04, 0.11, 0.29, 0.09, 0.37, 0.06, 0.24, 0.2, 0.6, 0.01, 0.36, 0.06, 0.59, 0.03, 0.07, 0.01, 0.22, 0.23, 0.0, 0.32, 0.02], "other_optical_frequencies_cm-1": [141, 146, 173, 175, 189, 210, 257, 274, 303, 304, 341, 346, 410, 416, 435, 462, 484, 494, 507, 510, 546, 621, 646, 667], "highest_polar_longitudinal_frequency_cm-1": 716}, "ground_state": {"method": "r²SCAN+U", "program": "dft", "energy_above_hull_meV_per_atom": 16, "magnetic_order": "antiferromagnetic"}, "notes_on_the_results": {"notes": ["Of the 11.1 that the ions add to the mean permittivity, 2.18 comes from the vibration at 195 cm⁻¹ (kinetic energy 45% O, 36% Y and 15% Co), 2.03 from that at 213 cm⁻¹ (40% Y, 37% O and 16% Co) and 1.12 from that at 243 cm⁻¹ (42% Y, 25% O and 24% Co). The lowest vibration that adds 0.1 or more is at 156 cm⁻¹ (81% Y), and adds 0.11. The polar vibrations' mean frequency, weighted by what each adds and taken over inverse squares, is 253 cm⁻¹.", "The lowest optical vibration's kinetic energy is 77% Y and 14% O, and the highest one's 100% O.", "The structure's symmetry forbids piezoelectricity.", "For comparison, the crystal was relaxed again and calculated wholly in PBEsol, with a U of 3.32 eV on Co. Its volume there is 1.1% smaller. Its gap on the k-mesh is then 1.11 eV. That gives a mean electronic permittivity of 6.29 and a static one of 17.6, with the lowest vibration at 112 cm⁻¹. That relaxation, and any run in PBEsol with phonons or Berry phases, count in this record's times, but not in its values."]}, "run_times": {"this_property": ["r²SCAN+U finite-difference Γ-point phonons with their ground state (40 atoms, 36 k-points, spin-polarised): 37 min on 16 vCPUs (AMD EPYC).", "r²SCAN+U single point with Berry-phase polarisation, 31 runs (40 atoms, 96 k-points, spin-polarised): 74 s to 4.3 min each on 16 vCPUs, summing to 70 min.", "HSE06 single point (40 atoms, 12 k-points, spin-polarised): 30 min on 16 vCPUs (Intel Xeon).", "HSE06 DFPT permittivity and Born charges with their ground state (40 atoms, 12 k-points, further k-points of its own for the field's response, spin-polarised): 23 min on 32 vCPUs (Intel Xeon).", "PBEsol+U single point, 2 runs (40 atoms, 24 k-points, spin-polarised): 42 s to 2.8 min each on 4 vCPUs (Intel Xeon).", "PBEsol+U single point (40 atoms, 96 k-points, spin-polarised): 22 s on 16 vCPUs (AMD EPYC).", "PBEsol+U search for the lowest filling of the orbitals (40 atoms, 9 k-points, spin-polarised, light settings): 6.1 min on 4 vCPUs (Intel Xeon).", "PBEsol+U relaxation (40 atoms, 24 k-points, spin-polarised, 5 steps): 24 s on 16 vCPUs (Intel Xeon).", "PBEsol+U single point with band energies, 2 runs (40 atoms, 96 k-points, spin-polarised): 43 s (bands at 72 k-points) and 55 s (bands at 21 k-points) on 16 vCPUs (Intel Xeon).", "PBEsol+U DFPT Γ-point phonons, permittivity and Born charges with their ground state (40 atoms, 54 k-points, 96-point k-mesh for the field's response in a reduced basis, spin-polarised): 2.4 h on 32 vCPUs (Intel Xeon).", "Together these used 129 vCPU-hours."]}}